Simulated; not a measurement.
{"material": "amorphous Si₈₁N₁₉ at 2.413 g/cm³", "family": "covalent amorphous films", "design": {"base": "Si", "second": "N", "second_percent": 19, "third": null, "third_percent": 0, "fourth": null, "fourth_percent": 0, "packing": 97}, "nominal_atomic_percent": {"N": 19.0, "Si": 81.0}, "method": "One cell of this glass, which learned potentials quenched from the melt and DFT then relaxed. One cell's values scatter about the glass's. Springs hindered gas molecules from forming while it was hot, and where there is Si they also hinder any O from bonding to C or H. The density is an input. So fast a quench leaves far more dangling bonds than a real film has, and the composition may really crystallise or unmix. VASP then calculated the cells in r²SCAN+rVV10 at one k-point, without spin. A cell counts as relaxed if no force is over 0.15 eV/Å. A learned potential proposes how the ions follow a strain or a field, and directions in which it slides are pinned. That can leave one cell's modulus a fifth too high. The moduli are Voigt's averages, an upper bound. Neighbours are counted within 0.4 Å of the sum of their covalent radii but not across four-membered rings, and their means are over the atoms other than hydrogen. The mean bond length averages each kind of bond's median, and leaves out bonds to hydrogen. The formation energy is from the elements' crystals and molecules, whose runs had their own cutoff and k-meshes, with no correction. The electrons' responses are plain r²SCAN's. The spectrum is of independent electrons on a finer mesh, with the empty bands raised by HSE06's shift. The index is at 633 nm, from ε∞ in a finite field, with that spectrum's dispersion. A defect's absorption can pull a cell's index below √ε∞.", "check_against_measurements": {"summary": "Against measurements on deposited films, at their measured densities, this method's mean error, and its root-mean-square error in a change, were: Young's modulus 15% high and 31% (9 cases, and 4 with no value); index 31% high and 76% (10 cases, and 7 with no value); dielectric constant κ 4% low and 23% (13 cases, and 1 with no value). Over amorphous materials of all sorts, they were 1% high and 2% for 50 bond lengths, and 1% high and 13% for 53 coordination numbers. The index did no better than predicting no change. No formation energy or thermal conductivity was compared.", "properties": {"Young's modulus": {"bar": "missed, with an error in a change of 31%, against a bar of 22% and 143% for predicting no change", "least_change_taken_as_resolved": "37%"}, "dielectric constant κ": {"bar": "missed, with an error in a change of 23%, against a bar of 15% and 40% for predicting no change", "least_change_taken_as_resolved": "27%"}, "mean bond length": {"bar": "missed, with an error in a change of 2.7% among films, against a bar of 2% and 22% for predicting no change", "least_change_taken_as_resolved": "4%"}, "mean coordination number": {"bar": "missed, with an error in a change of 13% (15% among films), against a bar of 10% and 69% for predicting no change", "least_change_taken_as_resolved": "17%"}}, "failed": {"refractive index": "an error in a change of 76%, against a bar of 3.5% and 18% for predicting no change"}}, "atoms_in_the_cell": {"N": 18, "Si": 79}, "density_g_per_cm3": 2.413, "youngs_modulus_gpa": 133.877, "mean_coordination": 3.773, "mean_bond_length_angstrom": 2.198, "formation_energy_ev_per_atom": -0.13, "pressure_gpa": -1.852, "bulk_modulus_gpa": 85.264, "shear_modulus_gpa": 54.057, "hse06_gap_between_levels_at_gamma_ev": 0.565, "failures": ["It gave no response to a field. Its gap in r²SCAN is under 0.25 eV, which is too narrow for a finite field."], "structure_from_the_learned_potential": {"cubic_cell_side_angstrom": 11.936, "positions_angstrom": {"N": [[5.091, 5.552, 3.214], [6.081, 5.069, 0.689], [11.664, 2.194, 9.116], [10.561, 1.825, 1.605], [7.796, 0.496, 9.936], [9.641, 11.476, 11.877], [10.852, 4.648, 0.591], [9.621, 2.264, 11.131], [7.978, 11.855, 7.001], [8.526, 5.878, 11.576], [5.808, 2.825, 2.234], [11.056, 7.079, 10.808], [7.894, 5.932, 2.667], [7.452, 1.072, 0.786], [9.008, 2.409, 8.347], [5.836, 0.959, 8.203], [10.315, 4.599, 9.739], [8.432, 3.643, 1.276]], "Si": [[10.139, 2.882, 9.596], [9.38, 5.749, 3.655], [10.616, 11.223, 8.417], [9.466, 9.722, 0.127], [1.339, 7.935, 8.42], [9.15, 3.942, 5.304], [10.996, 11.022, 2.838], [11.246, 4.299, 6.449], [11.107, 7.507, 9.082], [0.367, 0.614, 9.466], [8.583, 0.836, 11.408], [6.105, 8.877, 2.982], [9.526, 9.096, 8.453], [8.453, 2.033, 4.075], [0.57, 2.759, 7.698], [6.479, 11.79, 1.647], [8.469, 8.673, 6.291], [0.41, 7.582, 1.84], [5.368, 5.436, 11.076], [10.932, 0.254, 0.886], [2.743, 10.592, 2.981], [1.219, 5.31, 5.429], [7.586, 10.668, 3.461], [0.713, 9.522, 3.228], [6.881, 6.865, 6.143], [6.295, 0.173, 6.73], [1.018, 2.114, 3.894], [5.077, 4.34, 1.919], [2.808, 3.998, 1.141], [8.718, 0.662, 8.41], [5.122, 1.342, 2.925], [6.083, 0.238, 9.767], [8.694, 10.959, 5.673], [3.182, 0.617, 6.632], [7.969, 5.763, 8.025], [11.324, 5.41, 2.166], [1.555, 9.915, 11.333], [3.401, 7.735, 5.148], [1.364, 4.439, 3.17], [9.79, 7.976, 4.443], [10.721, 1.384, 3.31], [0.936, 0.25, 11.649], [4.536, 8.989, 8.361], [7.471, 2.403, 1.929], [4.528, 3.523, 9.741], [2.651, 0.304, 8.886], [4.348, 9.653, 4.346], [10.226, 5.587, 11.179], [11.516, 8.475, 11.805], [5.748, 2.693, 7.915], [0.956, 1.058, 6.009], [11.736, 9.042, 5.26], [4.122, 1.338, 10.591], [5.551, 9.811, 0.646], [9.955, 3.128, 0.68], [8.051, 8.857, 10.265], [4.61, 10.577, 6.475], [4.645, 6.937, 6.932], [4.379, 2.733, 6.048], [3.258, 9.568, 0.979], [3.095, 5.896, 11.615], [7.441, 6.527, 10.294], [2.795, 0.979, 2.731], [1.311, 7.546, 6.128], [6.521, 6.542, 3.602], [2.017, 6.053, 9.585], [10.297, 5.536, 8.22], [2.668, 1.65, 0.497], [2.712, 7.344, 1.43], [7.949, 3.506, 7.454], [9.306, 9.469, 2.566], [5.954, 9.809, 10.146], [3.335, 4.828, 6.524], [3.478, 6.226, 3.366], [2.491, 9.841, 9.171], [11.12, 11.199, 6.115], [6.197, 1.641, 4.954], [2.497, 4.059, 8.533], [7.763, 5.204, 1.05]]}}, "structure_relaxed_by_dft": {"cubic_cell_side_angstrom": 11.936, "positions_angstrom": {"N": [[5.073, 5.53, 3.195], [6.099, 5.042, 0.675], [11.647, 2.18, 9.115], [10.575, 1.827, 1.601], [7.795, 0.495, 9.941], [9.669, 11.492, 11.855], [10.876, 4.656, 0.59], [9.617, 2.276, 11.13], [7.983, 11.875, 7.013], [8.539, 5.877, 11.576], [5.82, 2.815, 2.25], [11.055, 7.095, 10.795], [7.877, 5.925, 2.677], [7.471, 1.074, 0.8], [8.99, 2.426, 8.354], [5.818, 0.933, 8.204], [10.313, 4.611, 9.741], [8.455, 3.652, 1.295]], "Si": [[10.136, 2.896, 9.599], [9.383, 5.736, 3.64], [10.62, 11.225, 8.415], [9.473, 9.745, 0.135], [1.329, 7.98, 8.41], [9.101, 3.952, 5.294], [11.022, 11.03, 2.84], [11.173, 4.284, 6.46], [11.118, 7.51, 9.064], [0.355, 0.598, 9.472], [8.595, 0.847, 11.41], [6.101, 8.87, 2.99], [9.539, 9.098, 8.443], [8.454, 2.017, 4.095], [0.54, 2.784, 7.706], [6.482, 11.78, 1.63], [8.445, 8.703, 6.264], [0.405, 7.596, 1.828], [5.372, 5.415, 11.063], [10.961, 0.256, 0.88], [2.74, 10.608, 3.029], [1.12, 5.323, 5.503], [7.554, 10.704, 3.478], [0.721, 9.516, 3.24], [6.86, 6.887, 6.165], [6.289, 0.118, 6.753], [1.028, 2.189, 3.911], [5.077, 4.324, 1.891], [2.792, 4.016, 1.054], [8.722, 0.675, 8.42], [5.099, 1.324, 2.901], [6.081, 0.227, 9.776], [8.714, 10.999, 5.667], [3.198, 0.586, 6.642], [7.958, 5.772, 8.025], [11.348, 5.415, 2.168], [1.567, 9.915, 11.371], [3.363, 7.67, 5.176], [1.414, 4.543, 3.228], [9.77, 7.986, 4.419], [10.735, 1.39, 3.305], [0.95, 0.262, 11.639], [4.538, 8.974, 8.381], [7.5, 2.408, 1.946], [4.514, 3.505, 9.722], [2.645, 0.293, 8.887], [4.323, 9.585, 4.364], [10.244, 5.598, 11.184], [11.502, 8.49, 11.805], [5.724, 2.676, 7.908], [0.969, 1.101, 6.013], [11.707, 9.042, 5.264], [4.138, 1.317, 10.591], [5.549, 9.795, 0.667], [9.975, 3.135, 0.679], [8.066, 8.864, 10.278], [4.618, 10.52, 6.477], [4.608, 6.885, 6.977], [4.4, 2.695, 6.008], [3.251, 9.565, 1.034], [3.111, 5.935, 11.578], [7.462, 6.538, 10.302], [2.764, 0.99, 2.732], [1.272, 7.558, 6.142], [6.49, 6.535, 3.582], [2.374, 6.158, 9.411], [10.281, 5.542, 8.219], [2.676, 1.666, 0.478], [2.708, 7.333, 1.445], [7.917, 3.515, 7.464], [9.287, 9.516, 2.572], [5.97, 9.798, 10.149], [3.296, 4.771, 6.474], [3.417, 6.13, 3.39], [2.505, 9.846, 9.204], [11.124, 11.219, 6.107], [6.185, 1.524, 4.923], [2.484, 4.04, 8.515], [7.773, 5.206, 1.053]]}}, "run_times": ["melt and quenches on learned NEPs in LAMMPS, and an anneal on PET-MAD-S 1.6, 6 runs (97 to 104 atoms): 3,453 to 4,203 s each on 4 vCPUs (AMD EPYC).", "r²SCAN+rVV10 relaxation in VASP, 6 runs (97 to 104 atoms): 457 to 1,343 s each on 16 vCPUs (AMD EPYC).", "r²SCAN response to a field in VASP, 2 runs (103 to 104 atoms): 2,621 to 5,636 s each on 16 vCPUs (AMD EPYC).", "r²SCAN+rVV10 force constants in VASP, 2 runs (103 to 104 atoms): 867 to 957 s each on 16 vCPUs (AMD EPYC).", "r²SCAN+rVV10 elastic constants in VASP, 6 runs (97 to 104 atoms): 906 to 2,067 s each on 16 vCPUs (AMD EPYC, Intel Xeon).", "HSE06 levels in VASP, 4 runs (97 to 104 atoms): 115 to 143 s each on 16 vCPUs (AMD EPYC).", "r²SCAN optical spectrum in VASP, 4 runs (97 to 104 atoms): 624 to 806 s each on 16 vCPUs (AMD EPYC).", "r²SCAN response to a field in VASP, with no result, 2 runs: 86 to 274 s each on 16 vCPUs (AMD EPYC)."]}